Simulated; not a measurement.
{"material": "amorphous Ta₀.₉Si₀.₁O₂.₄₅ on SiGe", "family": "amorphous insulators on silicon, germanium and other cubic channels", "design": {"channel": "SiGe", "host": "Ta", "guest": "Si", "share": 0.1, "nitrogen": 0}, "what": "one periodic stack of amorphous Ta₀.₉Si₀.₁O₂.₄₅ and SiGe(001), with two interfaces", "formula": "Ta30Ge44O97Si47", "method": "A stack is periodic, with two abrupt interfaces on SiGe(001), and has no native oxide, interlayer, hydrogen or fixed charge. The insulator has just enough extra anions to take the electrons of the faces' cut bonds. The channel is an unstrained, ordered cell of eight atoms, and not a random alloy. The insulator was melted and quenched between the faces by the learned potential PET-MAD, with every mass set to 25 u, under restraints that keep the channel whole, its back bonds free of anions, the anions apart and the film unpolarised. Then r²SCAN relaxed it for up to about eight steps at one k-point, with the channel's inner planes held, and lined up the two sides by the potentials at their atoms. The insulator's edges are medians over 6 cells of the glass alone, which PET-MAD quenched and r²SCAN relaxed. They are from PBE0 with 1/ε∞ of exact exchange, in one snapshot of PET-MAD's zero-point and 300 K vibrations. The channel's edges are HSE06's at r²SCAN's lattice, with the valence edge raised as spin–orbit coupling raises r²SCAN's. The code is our DFT code, but for the channel's lattice and spin–orbit shift and the glass's ε∞, which are VASP's.", "check_against_measurements": {"summary": "This method failed its check, against internal photoemission from one group on 12 channels and photoemission from seven groups on silicon. Between channels, a change in the insulator's conduction edge over the channel's valence edge was 0.68 eV off (root mean square), where 0.5 was allowed and predicting no change gives 0.70. A change of insulator was 0.69 eV off for electrons, against 0.64, and 0.87 for holes, against 0.92. Without silica, both were about twice as far off as predicting no change. Against internal photoemission, the conduction edges of insulators other than silica lay 0.5 eV too low on silicon, on average, and 0.5 eV too high on germanium. Barriers for holes were 0.7 eV too high on average, and Al₂O₃'s and HfO₂'s on silicon 0.9 to 2.3 eV too high. Nine of the alloy channels weren't compared, SiGe among them. The channel's gap, which the barrier for electrons subtracts, is unchecked, as are the density, the permittivity and the bonds.", "properties": {}}, "caveats": ["The potential feels no long-range field, and it sets where the ions near the interface end up, and so the interface's dipole. Melting eight pairs again in r²SCAN moved their mean barriers by up to 0.7 eV, and the standard errors leave that out.", "A stack has a gap if r²SCAN gives it over 0.3 eV at its one k-point. The others are averaged in, and the mean is unsound if they are the majority.", "By our own rule, a cell is partly crystallised if its cations' strongest Bragg peak is over half a perfect crystal's. Glassy ones have 0.15 to 0.4 of it, and some lie between.", "The hybrid's gaps of these glasses can miss those of real films by about 2 eV either way. Silica's is 9.9 eV against a measured 8.9 (Afanas'ev and Stesmans, 2000)."], "this_stack": {"electron_barrier_ev": 0.822, "hole_barrier_ev": 4.086, "r2scan_gap_at_one_k_point_ev": 1.148}, "mean_of_all_stacks": {"electron_barrier_ev": 1.037, "hole_barrier_ev": 3.871, "percent_with_a_gap": 90.0}, "partly_crystallised": false, "strongest_bragg_peak_of_the_cations": 0.314, "mean_atom_of_the_channel_faces": {"bonds_to_insulator_anions": 2.062, "bonds_to_insulator_cations": 0.0, "bonds_along_the_face": 0.0, "share_with_under_four_bonds": 0.0}, "largest_force_left_ev_angstrom": 0.117, "quench_ps": 13.8, "structure_from_learned_potential": {"lattice_angstrom": [[11.106, 0.0, 0.0], [0.0, 11.106, 0.0], [0.0, 0.0, 33.273]], "sites_fractional": [["Si", 0.9721, 0.9609, 0.4178], ["Ge", 0.2703, 0.2809, 0.4078], ["Si", 0.0328, 0.5125, 0.4317], ["Ge", 0.2896, 0.7921, 0.4166], ["Si", 0.4981, 0.9926, 0.4097], ["Ge", 0.6982, 0.2026, 0.4201], ["Si", 0.483, 0.474, 0.4158], ["Ge", 0.7606, 0.7526, 0.4194], ["Si", 0.1179, 0.3964, 0.3744], ["Ge", 0.3749, 0.1213, 0.3714], ["Si", 0.1203, 0.8703, 0.3762], ["Ge", 0.3853, 0.6274, 0.377], ["Si", 0.6155, 0.3635, 0.3752], ["Ge", 0.8754, 0.1197, 0.3802], ["Si", 0.6255, 0.867, 0.3736], ["Ge", 0.8837, 0.6043, 0.3801], ["Si", 0.0007, 0.2526, 0.3368], ["Ge", 0.2389, 0.9977, 0.3333], ["Si", 0.9987, 0.7407, 0.3357], ["Ge", 0.2501, 0.5098, 0.3336], ["Si", 0.4997, 0.2465, 0.3318], ["Ge", 0.7489, 0.0006, 0.3344], ["Si", 0.504, 0.747, 0.333], ["Ge", 0.7454, 0.4964, 0.3357], ["Si", 0.1223, 0.125, 0.2921], ["Ge", 0.3778, 0.375, 0.2921], ["Si", 0.1223, 0.625, 0.2921], ["Ge", 0.3778, 0.875, 0.2921], ["Si", 0.6223, 0.125, 0.2921], ["Ge", 0.8778, 0.375, 0.2921], ["Si", 0.6223, 0.625, 0.2921], ["Ge", 0.8778, 0.875, 0.2921], ["Si", 0.0027, 0.0, 0.2503], ["Ge", 0.2472, 0.25, 0.2503], ["Si", 0.0027, 0.5, 0.2503], ["Ge", 0.2472, 0.75, 0.2503], ["Si", 0.5027, 0.0, 0.2503], ["Ge", 0.7472, 0.25, 0.2503], ["Si", 0.5027, 0.5, 0.2503], ["Ge", 0.7472, 0.75, 0.2503], ["Si", 0.1223, 0.375, 0.2086], ["Ge", 0.3778, 0.125, 0.2086], ["Si", 0.1223, 0.875, 0.2086], ["Ge", 0.3778, 0.625, 0.2086], ["Si", 0.6223, 0.375, 0.2086], ["Ge", 0.8778, 0.125, 0.2086], ["Si", 0.6223, 0.875, 0.2086], ["Ge", 0.8778, 0.625, 0.2086], ["Si", 0.0027, 0.25, 0.1669], ["Ge", 0.2472, 0.0, 0.1669], ["Si", 0.0027, 0.75, 0.1669], ["Ge", 0.2472, 0.5, 0.1669], ["Si", 0.5027, 0.25, 0.1669], ["Ge", 0.7472, 0.0, 0.1669], ["Si", 0.5027, 0.75, 0.1669], ["Ge", 0.7472, 0.5, 0.1669], ["Si", 0.1223, 0.125, 0.1252], ["Ge", 0.3778, 0.375, 0.1252], ["Si", 0.1223, 0.625, 0.1252], ["Ge", 0.3778, 0.875, 0.1252], ["Si", 0.6223, 0.125, 0.1252], ["Ge", 0.8778, 0.375, 0.1252], ["Si", 0.6223, 0.625, 0.1252], ["Ge", 0.8778, 0.875, 0.1252], ["Si", 0.9997, 0.0022, 0.0822], ["Ge", 0.2473, 0.2483, 0.0838], ["Si", 0.9972, 0.504, 0.0841], ["Ge", 0.2541, 0.7439, 0.0843], ["Si", 0.4987, 0.0064, 0.0846], ["Ge", 0.7492, 0.2475, 0.082], ["Si", 0.5077, 0.4989, 0.0828], ["Ge", 0.7502, 0.7465, 0.0817], ["Si", 0.1143, 0.3707, 0.0459], ["Ge", 0.38, 0.1333, 0.041], ["Si", 0.1212, 0.8666, 0.0459], ["Ge", 0.3933, 0.6281, 0.0405], ["Si", 0.6253, 0.3755, 0.0405], ["Ge", 0.8795, 0.1272, 0.0369], ["Si", 0.618, 0.8794, 0.0455], ["Ge", 0.8772, 0.6197, 0.038], ["Si", 0.993, 0.2713, 0.9971], ["Ge", 0.267, 0.9739, 0.0074], ["Si", 0.0325, 0.7257, 0.0016], ["Ge", 0.2307, 0.5146, 0.0097], ["Si", 0.5164, 0.242, 0.9977], ["Ge", 0.7151, 0.0182, 0.0002], ["Si", 0.4886, 0.7844, 0.9998], ["Ge", 0.7726, 0.4633, 0.9918], ["O", 0.0039, 0.5594, 0.5237], ["Ta", 0.7417, 0.2666, 0.61], ["O", 0.1402, 0.8737, 0.6938], ["O", 0.5665, 0.2797, 0.7008], ["Ta", 0.641, 0.8478, 0.9139], ["O", 0.4972, 0.6927, 0.6167], ["O", 0.9486, 0.4991, 0.6047], ["O", 0.723, 0.9606, 0.6951], ["O", 0.0776, 0.8297, 0.6249], ["O", 0.8926, 0.9515, 0.6219], ["O", 0.982, 0.3743, 0.8389], ["Ta", 0.3547, 0.8759, 0.8614], ["O", 0.1336, 0.6269, 0.99], ["O", 0.7927, 0.392, 0.5675], ["Ta", 0.6524, 0.1243, 0.7026], ["O", 0.8175, 0.6328, 0.8358], ["O", 0.6839, 0.7028, 0.6746], ["Ta", 0.0594, 0.0416, 0.5137], ["O", 0.9917, 0.7996, 0.7946], ["O", 0.0323, 0.8024, 0.8778], ["O", 0.8084, 0.1781, 0.8302], ["Si", 0.9575, 0.8443, 0.9176], ["Ta", 0.6275, 0.5994, 0.5018], ["O", 0.2358, 0.0444, 0.5152], ["O", 0.3767, 0.4863, 0.5841], ["O", 0.0648, 0.585, 0.8286], ["O", 0.0513, 0.184, 0.8755], ["O", 0.7856, 0.175, 0.7308], ["O", 0.5553, 0.7911, 0.728], ["O", 0.9005, 0.7215, 0.5758], ["O", 0.2957, 0.9688, 0.6283], ["O", 0.9078, 0.2656, 0.6229], ["O", 0.3514, 0.8577, 0.5611], ["O", 0.2029, 0.3677, 0.5347], ["O", 0.2069, 0.9778, 0.8766], ["Ta", 0.5134, 0.6795, 0.6707], ["O", 0.6587, 0.3899, 0.6385], ["O", 0.3833, 0.3755, 0.4301], ["O", 0.7023, 0.7177, 0.4688], ["O", 0.9783, 0.0591, 0.6984], ["O", 0.1703, 0.4417, 0.8838], ["Ta", 0.6989, 0.3352, 0.5188], ["O", 0.826, 0.7805, 0.9114], ["O", 0.2415, 0.6297, 0.5359], ["O", 0.6883, 0.4561, 0.8826], ["O", 0.2664, 0.4425, 0.9635], ["Ta", 0.7352, 0.8074, 0.7182], ["O", 0.9699, 0.3915, 0.4544], ["O", 0.0708, 0.8199, 0.5252], ["O", 0.6956, 0.4783, 0.7136], ["Ta", 0.7794, 0.6, 0.8968], ["O", 0.9815, 0.989, 0.9185], ["O", 0.3999, 0.905, 0.4322], ["O", 0.0372, 0.0072, 0.4591], ["Ta", 0.2454, 0.8253, 0.6513], ["O", 0.7204, 0.9538, 0.9517], ["Ta", 0.9857, 0.9126, 0.6694], ["O", 0.4889, 0.6644, 0.5277], ["O", 0.526, 0.0436, 0.7317], ["O", 0.7591, 0.5714, 0.9519], ["O", 0.1615, 0.3771, 0.6196], ["O", 0.914, 0.9836, 0.538], ["O", 0.9454, 0.5373, 0.8955], ["Ta", 0.9705, 0.8698, 0.5779], ["O", 0.91, 0.382, 0.9823], ["O", 0.6945, 0.3507, 0.9552], ["O", 0.7789, 0.484, 0.5014], ["Ta", 0.0881, 0.8931, 0.8327], ["O", 0.2099, 0.0112, 0.9598], ["O", 0.8631, 0.874, 0.4312], ["O", 0.5624, 0.7673, 0.9584], ["Ta", 0.9758, 0.2074, 0.827], ["O", 0.441, 0.4158, 0.8905], ["Si", 0.043, 0.4851, 0.8641], ["Ta", 0.3698, 0.6749, 0.5693], ["O", 0.0033, 0.7944, 0.9602], ["O", 0.6067, 0.1952, 0.888], ["O", 0.5618, 0.4205, 0.52], ["O", 0.9859, 0.5448, 0.6796], ["O", 0.8778, 0.356, 0.6934], ["O", 0.465, 0.3003, 0.9553], ["O", 0.4942, 0.5125, 0.6798], ["Ta", 0.1055, 0.3419, 0.4865], ["O", 0.6049, 0.1301, 0.9874], ["O", 0.7289, 0.9499, 0.869], ["O", 0.6839, 0.1467, 0.6461], ["O", 0.0165, 0.2356, 0.7701], ["O", 0.0239, 0.2061, 0.5144], ["O", 0.0839, 0.2821, 0.6859], ["Ta", 0.1244, 0.0923, 0.9202], ["O", 0.2626, 0.2107, 0.911], ["O", 0.1619, 0.4946, 0.4642], ["O", 0.9424, 0.4898, 0.7642], ["O", 0.6753, 0.2087, 0.5612], ["Ta", 0.9319, 0.6421, 0.7983], ["O", 0.3296, 0.7389, 0.8837], ["Ta", 0.0044, 0.3969, 0.6459], ["O", 0.0594, 0.2047, 0.96], ["Ta", 0.5922, 0.3479, 0.9123], ["O", 0.3697, 0.7632, 0.6847], ["O", 0.2609, 0.6946, 0.6158], ["O", 0.4615, 0.8515, 0.8127], ["Ta", 0.2947, 0.3721, 0.9147], ["O", 0.374, 0.8675, 0.9896], ["O", 0.5875, 0.0864, 0.4333], ["Ta", 0.866, 0.5551, 0.5562], ["Ta", 0.5494, 0.9167, 0.7712], ["O", 0.1124, 0.0042, 0.5747], ["O", 0.1931, 0.2401, 0.4545], ["O", 0.2367, 0.7518, 0.4645], ["Ta", 0.6756, 0.0911, 0.8498], ["O", 0.5533, 0.5381, 0.4518], ["O", 0.817, 0.6689, 0.7485], ["O", 0.3318, 0.1825, 0.5811], ["O", 0.2365, 0.8553, 0.8136], ["Si", 0.6018, 0.4108, 0.6838], ["Ta", 0.1208, 0.679, 0.498], ["Ta", 0.862, 0.5216, 0.7173], ["O", 0.7132, 0.8816, 0.7729], ["O", 0.8984, 0.7971, 0.6941], ["Ta", 0.9617, 0.2168, 0.718], ["O", 0.5749, 0.0625, 0.8078], ["Ta", 0.2827, 0.0121, 0.5698], ["Ta", 0.2818, 0.3512, 0.5822], ["O", 0.7208, 0.2496, 0.4709], ["O", 0.0273, 0.0413, 0.8154], ["O", 0.7108, 0.6297, 0.5518], ["O", 0.5012, 0.9273, 0.8914], ["O", 0.6379, 0.6986, 0.8864], ["O", 0.0178, 0.6507, 0.4495]]}, "structure_after_r2scan": {"lattice_angstrom": [[11.106, 0.0, 0.0], [0.0, 11.106, 0.0], [0.0, 0.0, 33.273]], "sites_fractional": [["Si", 0.9804, 0.9682, 0.4183], ["Ge", 0.2709, 0.2874, 0.4116], ["Si", 0.0075, 0.517, 0.4191], ["Ge", 0.2973, 0.7984, 0.4154], ["Si", 0.5005, 0.0011, 0.4088], ["Ge", 0.7039, 0.2056, 0.4184], ["Si", 0.4888, 0.4768, 0.4155], ["Ge", 0.7618, 0.7703, 0.4187], ["Si", 0.125, 0.3971, 0.3738], ["Ge", 0.3709, 0.1289, 0.3732], ["Si", 0.1246, 0.8731, 0.3768], ["Ge", 0.3897, 0.6311, 0.3775], ["Si", 0.6171, 0.3634, 0.3751], ["Ge", 0.88, 0.1234, 0.3805], ["Si", 0.6266, 0.8756, 0.3729], ["Ge", 0.8675, 0.6192, 0.378], ["Si", 0.0039, 0.2546, 0.3363], ["Ge", 0.2414, 0.0002, 0.3332], ["Si", 0.0014, 0.7442, 0.3356], ["Ge", 0.2553, 0.5122, 0.3329], ["Si", 0.4987, 0.2477, 0.3319], ["Ge", 0.7535, 0.0042, 0.3338], ["Si", 0.5075, 0.7497, 0.3328], ["Ge", 0.743, 0.4948, 0.3346], ["Si", 0.1223, 0.125, 0.2921], ["Ge", 0.3778, 0.375, 0.2921], ["Si", 0.1223, 0.625, 0.2921], ["Ge", 0.3778, 0.875, 0.2921], ["Si", 0.6223, 0.125, 0.2921], ["Ge", 0.8778, 0.375, 0.2921], ["Si", 0.6223, 0.625, 0.2921], ["Ge", 0.8778, 0.875, 0.2921], ["Si", 0.0027, 0.0, 0.2503], ["Ge", 0.2472, 0.25, 0.2503], ["Si", 0.0027, 0.5, 0.2503], ["Ge", 0.2472, 0.75, 0.2503], ["Si", 0.5027, 0.0, 0.2503], ["Ge", 0.7472, 0.25, 0.2503], ["Si", 0.5027, 0.5, 0.2503], ["Ge", 0.7472, 0.75, 0.2503], ["Si", 0.1223, 0.375, 0.2086], ["Ge", 0.3778, 0.125, 0.2086], ["Si", 0.1223, 0.875, 0.2086], ["Ge", 0.3778, 0.625, 0.2086], ["Si", 0.6223, 0.375, 0.2086], ["Ge", 0.8778, 0.125, 0.2086], ["Si", 0.6223, 0.875, 0.2086], ["Ge", 0.8778, 0.625, 0.2086], ["Si", 0.0027, 0.25, 0.1669], ["Ge", 0.2472, 0.0, 0.1669], ["Si", 0.0027, 0.75, 0.1669], ["Ge", 0.2472, 0.5, 0.1669], ["Si", 0.5027, 0.25, 0.1669], ["Ge", 0.7472, 0.0, 0.1669], ["Si", 0.5027, 0.75, 0.1669], ["Ge", 0.7472, 0.5, 0.1669], ["Si", 0.1223, 0.125, 0.1252], ["Ge", 0.3778, 0.375, 0.1252], ["Si", 0.1223, 0.625, 0.1252], ["Ge", 0.3778, 0.875, 0.1252], ["Si", 0.6223, 0.125, 0.1252], ["Ge", 0.8778, 0.375, 0.1252], ["Si", 0.6223, 0.625, 0.1252], ["Ge", 0.8778, 0.875, 0.1252], ["Si", 0.9989, 0.0015, 0.0829], ["Ge", 0.2491, 0.2455, 0.0832], ["Si", 0.0005, 0.5007, 0.0845], ["Ge", 0.2557, 0.7423, 0.0847], ["Si", 0.4963, 0.0091, 0.0834], ["Ge", 0.7487, 0.2458, 0.082], ["Si", 0.5063, 0.4992, 0.0825], ["Ge", 0.7479, 0.7487, 0.083], ["Si", 0.1138, 0.3661, 0.0445], ["Ge", 0.39, 0.1462, 0.0369], ["Si", 0.127, 0.8715, 0.0476], ["Ge", 0.3908, 0.6255, 0.0388], ["Si", 0.6251, 0.3749, 0.0401], ["Ge", 0.8749, 0.1202, 0.0365], ["Si", 0.6153, 0.8763, 0.0451], ["Ge", 0.885, 0.6299, 0.0412], ["Si", 0.9822, 0.2672, 0.998], ["Ge", 0.2697, 0.9809, 0.0091], ["Si", 0.0391, 0.7315, 0.0049], ["Ge", 0.2277, 0.5115, 0.0088], ["Si", 0.5474, 0.2527, 0.988], ["Ge", 0.7099, 0.0107, 0.999], ["Si", 0.4832, 0.7861, 0.9997], ["Ge", 0.7817, 0.4782, 0.0017], ["O", 0.0185, 0.5426, 0.5212], ["Ta", 0.7544, 0.2663, 0.6085], ["O", 0.1497, 0.8876, 0.6909], ["O", 0.5497, 0.2593, 0.6933], ["Ta", 0.6444, 0.8338, 0.9126], ["O", 0.5168, 0.6928, 0.6186], ["O", 0.9652, 0.4968, 0.6038], ["O", 0.7118, 0.9448, 0.6879], ["O", 0.0934, 0.828, 0.6233], ["O", 0.91, 0.947, 0.6172], ["O", 0.9569, 0.3476, 0.8417], ["Ta", 0.3546, 0.8712, 0.8586], ["O", 0.1316, 0.6282, 0.9908], ["O", 0.8006, 0.3965, 0.5676], ["Ta", 0.6456, 0.1098, 0.6963], ["O", 0.8099, 0.6117, 0.8378], ["O", 0.7018, 0.6612, 0.6801], ["Ta", 0.0749, 0.0641, 0.5126], ["O", 0.9894, 0.7739, 0.7997], ["O", 0.032, 0.7784, 0.8825], ["O", 0.7953, 0.1443, 0.8386], ["Si", 0.9521, 0.8295, 0.9199], ["Ta", 0.6411, 0.6018, 0.5003], ["O", 0.2515, 0.0619, 0.5144], ["O", 0.3892, 0.4898, 0.5845], ["O", 0.0524, 0.5514, 0.8283], ["O", 0.0545, 0.1651, 0.8734], ["O", 0.7701, 0.1633, 0.7268], ["O", 0.5615, 0.7775, 0.7228], ["O", 0.9162, 0.7165, 0.5749], ["O", 0.3149, 0.9701, 0.6273], ["O", 0.9214, 0.2662, 0.6214], ["O", 0.3717, 0.8654, 0.5588], ["O", 0.1963, 0.3629, 0.5432], ["O", 0.2067, 0.9614, 0.8775], ["Ta", 0.5206, 0.6664, 0.672], ["O", 0.6626, 0.3834, 0.6377], ["O", 0.3898, 0.3798, 0.431], ["O", 0.7125, 0.7228, 0.4678], ["O", 0.9723, 0.0655, 0.6928], ["O", 0.1557, 0.4126, 0.884], ["Ta", 0.712, 0.3376, 0.5173], ["O", 0.8216, 0.7599, 0.9153], ["O", 0.2632, 0.6335, 0.5355], ["O", 0.6846, 0.4351, 0.8839], ["O", 0.2585, 0.4464, 0.9607], ["Ta", 0.7438, 0.7989, 0.7151], ["O", 0.9841, 0.4068, 0.4517], ["O", 0.0843, 0.7937, 0.526], ["O", 0.6789, 0.4472, 0.7168], ["Ta", 0.7727, 0.5777, 0.8997], ["O", 0.9724, 0.9743, 0.9156], ["O", 0.407, 0.91, 0.4318], ["O", 0.0486, 0.0211, 0.4584], ["Ta", 0.2583, 0.8309, 0.6503], ["O", 0.7182, 0.9468, 0.9493], ["Ta", 0.9939, 0.9161, 0.6657], ["O", 0.5077, 0.6711, 0.5273], ["O", 0.5166, 0.028, 0.7261], ["O", 0.7448, 0.5474, 0.9541], ["O", 0.1756, 0.3792, 0.6271], ["O", 0.9395, 0.9806, 0.5347], ["O", 0.9366, 0.5151, 0.8974], ["Ta", 0.9959, 0.8618, 0.5728], ["O", 0.892, 0.3731, 0.9836], ["O", 0.6582, 0.3067, 0.9553], ["O", 0.7931, 0.4853, 0.4996], ["Ta", 0.0827, 0.8718, 0.8372], ["O", 0.1905, 0.0017, 0.9628], ["O", 0.8753, 0.8777, 0.4332], ["O", 0.5535, 0.7678, 0.9571], ["Ta", 0.9575, 0.1798, 0.8287], ["O", 0.4242, 0.3936, 0.8849], ["Si", 0.0283, 0.4557, 0.8648], ["Ta", 0.3881, 0.6695, 0.5691], ["O", 0.994, 0.7962, 0.9644], ["O", 0.5848, 0.1787, 0.8832], ["O", 0.5759, 0.4244, 0.5194], ["O", 0.9713, 0.5394, 0.6805], ["O", 0.8667, 0.3494, 0.6897], ["O", 0.4466, 0.2951, 0.9524], ["O", 0.4904, 0.4991, 0.6771], ["Ta", 0.1109, 0.3694, 0.4897], ["O", 0.5895, 0.1115, 0.9872], ["O", 0.7354, 0.9164, 0.8662], ["O", 0.6944, 0.1409, 0.642], ["O", 0.9898, 0.2125, 0.7717], ["O", 0.024, 0.2206, 0.516], ["O", 0.0793, 0.2901, 0.6924], ["Ta", 0.1117, 0.0837, 0.9223], ["O", 0.2526, 0.1933, 0.915], ["O", 0.2059, 0.4977, 0.4757], ["O", 0.9143, 0.4726, 0.7621], ["O", 0.6919, 0.2099, 0.5593], ["Ta", 0.9217, 0.6192, 0.7994], ["O", 0.3525, 0.7387, 0.8846], ["Ta", 0.0104, 0.3979, 0.6473], ["O", 0.039, 0.1994, 0.9585], ["Ta", 0.5734, 0.3288, 0.9071], ["O", 0.373, 0.7484, 0.6836], ["O", 0.2787, 0.7049, 0.6126], ["O", 0.4521, 0.8486, 0.8065], ["Ta", 0.2865, 0.3551, 0.9158], ["O", 0.3709, 0.8712, 0.9891], ["O", 0.594, 0.0908, 0.4327], ["Ta", 0.8818, 0.5534, 0.5552], ["Ta", 0.547, 0.9074, 0.7657], ["O", 0.133, 0.0004, 0.5717], ["O", 0.1956, 0.2572, 0.4591], ["O", 0.2515, 0.7585, 0.4644], ["Ta", 0.6542, 0.0526, 0.8518], ["O", 0.564, 0.5399, 0.451], ["O", 0.8201, 0.6654, 0.7486], ["O", 0.3459, 0.1886, 0.5834], ["O", 0.2296, 0.8303, 0.8164], ["Si", 0.5932, 0.3929, 0.6815], ["Ta", 0.1449, 0.6638, 0.4935], ["Ta", 0.8366, 0.5166, 0.7151], ["O", 0.7137, 0.873, 0.7676], ["O", 0.9064, 0.8032, 0.693], ["Ta", 0.95, 0.2156, 0.7175], ["O", 0.582, 0.0448, 0.8026], ["Ta", 0.3035, 0.0155, 0.5673], ["Ta", 0.2903, 0.353, 0.5867], ["O", 0.7307, 0.2529, 0.4691], ["O", 0.0157, 0.0145, 0.8177], ["O", 0.7268, 0.6286, 0.5504], ["O", 0.5169, 0.9348, 0.8824], ["O", 0.6342, 0.6795, 0.8885], ["O", 0.0498, 0.6378, 0.4436]]}, "definitions": "The barrier for holes is the channel's valence edge less the insulator's, and that for electrons is the insulator's conduction edge less the channel's. By our own rule, the glass's valence edge passes over one filled level for every 20 anions, which in oxides usually puts it 0.2 to 0.7 eV under the highest, and with nitrogen can put it further. Its conduction edge passes over up to as many empty levels that are spread over fewer than ten atoms.", "run_times": ["r²SCAN and HSE06 on the channel's crystal in our DFT code (8 atoms): 40 s on 16 vCPUs (AMD EPYC).", "melt, quench and vibrations of the glass with PET-MAD, 6 runs (100 atoms): 1,555 to 1,980 s each on 4 vCPUs (AMD EPYC).", "r²SCAN relaxation of the glass in our DFT code, 6 runs (100 atoms): 198 to 371 s each on 16 vCPUs (AMD EPYC, Intel Xeon).", "levels of the glass in our DFT code, once with HSE06 and twice with dielectric-dependent PBE0, 6 runs (100 atoms): 230 to 503 s each on 16 vCPUs (AMD EPYC, Intel Xeon).", "melt and quench of the insulator on the channel with PET-MAD, 10 runs (218 atoms): 597 to 1,626 s each on 16 vCPUs (AMD EPYC, Intel Xeon).", "r²SCAN relaxation of the stack in our DFT code, 10 runs (218 atoms): 167 to 745 s each on 16 vCPUs (AMD EPYC, Intel Xeon)."]}